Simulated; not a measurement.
{"formula": "Mg5Ga5Al2", "space_group": "C2/m", "property": "electric field gradients and quadrupole couplings", "method": {"name": "r²SCAN", "program": "dft", "known_error": "In our tests on 74 crystals, 83 quadrupole couplings of various elements lay typically 10% from the measured ones, and within 25% four times in five, though small ones can be far off."}, "notes": ["The gradients are for atoms at rest. Vzz is the tensor's principal value of largest size. A coupling is the size of eQVzz/h, for the isotope's tabulated quadrupole moment Q (Stone, IAEA, INDC(NDS)-0833, 2021). A site's number counts its element's sites in the structure's order."], "caution": "Some of these results are doubtful; see the notes after them.", "structure": {"cell": {"a": 14.687, "b": 4.363, "c": 9.012, "beta": 128.41}, "sites": [["Mg", "2a", 0, 0, 0], ["Mg", "4i", 0.0816, 0, 0.7606], ["Mg", "4i", 0.1844, 0, 0.5384], ["Ga", "2d", 0, 0.5, 0.5], ["Ga", "4i", 0.27, 0, 0.1764], ["Ga", "4i", 0.4276, 0, 0.7277], ["Al", "4i", 0.3514, 0, 0.9566]], "relaxed_in": "r²SCAN", "starting_structure": "a calculated one from the Alexandria database"}, "values": {"sites": {"Mg1": {"Vzz_1e21_V_per_m2": 0.95, "asymmetry": 0.21, "isotope": "25Mg", "quadrupole_coupling_size_MHz": 4.58, "highest_NQR_line_MHz": 1.36}, "Mg2": {"Vzz_1e21_V_per_m2": 0.11, "asymmetry": 0.43, "isotope": "25Mg", "quadrupole_coupling_size_MHz": 0.537, "highest_NQR_line_MHz": 0.156}, "Mg3": {"Vzz_1e21_V_per_m2": -0.46, "asymmetry": 0.04, "isotope": "25Mg", "quadrupole_coupling_size_MHz": 2.21, "highest_NQR_line_MHz": 0.663}, "Ga1": {"Vzz_1e21_V_per_m2": 3.38, "asymmetry": 0.92, "isotope": "69Ga", "quadrupole_coupling_size_MHz": 14.0, "highest_NQR_line_MHz": 7.92}, "Ga2": {"Vzz_1e21_V_per_m2": 6.42, "asymmetry": 0.47, "isotope": "69Ga", "quadrupole_coupling_size_MHz": 26.6, "highest_NQR_line_MHz": 13.8}, "Ga3": {"Vzz_1e21_V_per_m2": 3.59, "asymmetry": 0.54, "isotope": "69Ga", "quadrupole_coupling_size_MHz": 14.8, "highest_NQR_line_MHz": 7.76}, "Al": {"Vzz_1e21_V_per_m2": 1.18, "asymmetry": 0.51, "Vzz_axis": "towards a neighbouring Ga", "isotope": "27Al", "quadrupole_coupling_size_MHz": 4.19, "highest_NQR_line_MHz": 1.2}}}, "ground_state": {"method": "r²SCAN", "program": "dft", "energy_above_hull_meV_per_atom": 73, "magnetic_order": "none"}, "notes_on_the_results": {"notes": ["By Löwdin's projections, Al's p orbital along the axis of Vzz holds 0.76 electrons, and the two across it 0.86 each on average. These counts move charge from anions to cations, so they compare only between sites with like neighbours, and to about 0.03 electron. In our tests an imbalance of under 0.2 electron followed the gradient poorly.", "At Mg1, Mg2, Mg3, Ga1, Ga2 and Ga3, a coarser mesh of k-points may change the gradient by up to a quarter, or by 0.04 × 10²¹ V/m² where it is small.", "Where the asymmetry is near 1, Vzz's sign and axis say little."]}, "run_times": {"this_property": ["r²SCAN single point with electric field gradients, 2 runs (12 atoms): 12 s (432 k-points) and 22 s (882 k-points) on 16 vCPUs (AMD EPYC).", "r²SCAN single point (12 atoms, 432 k-points): 18 s on 16 vCPUs (AMD EPYC).", "Together these used 14 vCPU-minutes."]}}